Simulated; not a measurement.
{"formula": "K3LaEr2S6", "space_group": "C2/m", "property": "band gap", "method": {"name": "HSE06, without phonons or spin–orbit coupling", "program": "our DFT code", "known_error": "In our tests on six semiconductors with 4f electrons in the core, HSE06's gap was narrower than the measured one, mostly an edge of absorption, by 0.35 eV on average and by up to 0.6."}, "notes": ["HSE06's band edges were sought on its k-mesh, at points where the ground state's bands lie at or near their edges, and where its own levels pointed to a narrower gap. So a place that symmetry doesn't fix is usually taken from those bands, and is only rough.", "Real 4f levels can lie within the gap, and absorb light below it.", "Coordinates of k are in the reciprocal axes of the conventional cell.", "The remaining notes are on the crystal's structure and ground state.", "Er is calculated as trivalent, with its 4f electrons held in the core, so their moment and levels are left out. Its PAW file is pslibrary's, regenerated with an added f projector that was set by agreement with VASP."], "values": {"band_gap_eV": 3.34, "gap_type": "indirect", "valence_top_at": "Γ", "conduction_bottom_at": "zone-boundary point k = (0, 1, 0)", "least_direct_gap_eV": 3.68, "least_direct_gap_at": "near k = (0, 0.89, 0)"}, "structure": {"cell": {"a": 7.061, "b": 12.232, "c": 7.638, "beta": 108}, "sites": [["K", "2a", 0, 0, 0], ["K", "4g", 0, 0.3355, 0], ["La", "2d", 0, 0.5, 0.5], ["Er", "4h", 0, 0.1669, 0.5], ["S", "4i", 0.2199, 0, 0.7049], ["S", "8j", 0.2428, 0.3258, 0.7053]], "relaxed_in": "r²SCAN+rVV10", "starting_structure": "a calculated one from the Alexandria database"}, "ground_state": {"method": "r²SCAN+rVV10", "program": "our DFT code", "energy_above_hull_meV_per_atom": 10, "band_gap_eV": 2.77, "magnetic_order_without_4f_moments": "none"}, "run_times": {"this_property": ["Our DFT code, HSE06 single point with band energies (12 atoms, 36 k-points, bands at 4 k-points): 2.1 min on 16 vCPUs (Intel Xeon)."]}}